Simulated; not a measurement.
{"formula": "Mg2CoSn2", "space_group": "P2_1/m", "property": "orbital make-up of the electronic states", "method": {"name": "r²SCAN, with Löwdin's projections of the states", "program": "our DFT code", "known_error": "In our tests on 61 crystals, our DFT code and VASP agreed within 0.05 eV on a centre and 1 point on a share nine times in ten, but another choice of orbitals often changes a share by 10 to 60% of itself, and typically moves a centre by 0.1 eV, or by 0.3 for an early metal's d and 0.7 for a metal's p."}, "notes": ["Our DFT code projects the states on free atoms' orbitals, made orthogonal by Löwdin's method, and our own script averages over energy, so counts and shares are approximate.", "A shell's centre is the mean energy of the middle 80% of its filled states, over all its element's atoms, and its marks are the means around their 10% and 90% points. Its count includes its share of the bonds, so a formally empty shell has one too.", "Energies are from the Fermi level, and states are counted down to −12 eV, or −17 for Sn 5s and Sn 5p. A shell may have gaps between its marks, so its centre is a mean and needn't be a level. Weight in a distant band can pull a mark far out, and the centre too.", "Densities of states are of both spins, and are converged to about 5%, except beside narrow peaks and in dips. Those at the Fermi level are averaged over about 0.1 eV, so beside a steep edge they take in its tail.", "The rest of the states lies in shells that aren't named, such as most elements' outer s, or in no orbital, as between the atoms. Most metals' empty p shells aren't projected on, so their neighbours' counts and shares take in part of that weight.", "These states are calculated without spin–orbit coupling, which would split Sn 5p.", "The remaining notes are on the crystal's structure and ground state.", "r²SCAN puts the magnetic metals Cr, Fe and Co too low in energy beside many of their compounds, so one that has been made can seem unstable, most of all where that element is among its competing phases. r²SCAN puts grey tin, the reference for Sn, about 0.1 eV per atom too far below white tin, the metal (against the real difference in Mehl et al., arXiv:2010.07168). So a metal's formation energy can be about 0.1 eV too high for each Sn atom, as our fit to measured intermetallics also finds, with a wide scatter. That changes its energy above the hull only where elemental Sn is a competing phase."], "caution": "The crystal's structure or ground state is in some doubt; see the notes after the results.", "structure": {"cell": {"a": 5.935, "b": 4.239, "c": 8.404, "beta": 95.86}, "sites": [["Mg", "2e", 0.1417, 0.25, 0.1275], ["Mg", "2e", 0.2511, 0.25, 0.6401], ["Co", "2e", 0.4775, 0.25, 0.3775], ["Sn", "2e", 0.6334, 0.25, 0.1049], ["Sn", "2e", 0.7576, 0.25, 0.6248]], "relaxed_in": "r²SCAN", "starting_structure": "a guess, made by putting other elements into a known structure and scaling its cell"}, "values": {"filled_shells": {"Co 3d": {"electrons_per_atom": 8.2, "centre_eV": -1.48, "lower_mark_eV": -2.9, "upper_mark_eV": -0.5}, "Sn 5s": {"electrons_per_atom": 1.6, "centre_eV": -7.61, "lower_mark_eV": -9.5, "upper_mark_eV": -3.5}, "Sn 5p": {"electrons_per_atom": 3.4, "centre_eV": -2.82, "lower_mark_eV": -5.5, "upper_mark_eV": -0.8}}, "states_at_the_fermi_level_per_eV_per_atom": 0.43, "mean_states_per_eV_per_atom_in_ranges_from_the_fermi_level": {"−1.5 to 0 eV": 0.86, "−0.3 to 0 eV": 0.46, "0 to 0.3 eV": 0.4, "0 to 1.5 eV": 0.44}, "shares_at_the_fermi_level_percent": {"Co 3d": 44, "Sn 5p": 35, "Sn 5s": 4, "the rest": 17}, "states_at_the_fermi_level_per_eV_per_atom_of_its_element": {"Co 3d": 0.96, "Sn 5s": 0.041, "Sn 5p": 0.38}}, "ground_state": {"method": "r²SCAN", "program": "our DFT code", "energy_above_hull_meV_per_atom": 110, "magnetic_order": "antiferromagnetic"}, "notes_on_the_results": {"notes": ["Within 1.5 eV of the Fermi level the density of states, per eV and atom and averaged over about 0.1 eV, is highest (1.30) at −1.10 eV. It stays above half of that from −2.53 to −0.53 eV, which reaches beyond those 1.5 eV. Within 1.5 eV of the Fermi level it is lowest (0.34) at +1.40 eV.", "The remaining notes are on the crystal's structure and ground state.", "The crystal's relaxation began in space group C2/m with 10 atoms in the primitive cell, and didn't keep that symmetry.", "DFT often gives a metal weak moments that the real one lacks, so this one's may not be real.", "Against the structure on which the magnetic orders were first compared, the lowest one's relaxation strains the crystal by up to 27.2% and shifts atoms by up to 0.81 Å."]}, "run_times": {"this_property": ["Our DFT code, r²SCAN single point with density of states (20 atoms, 150 k-points, 792-point k-mesh for the density of states, spin-polarised): 3.9 min on 16 vCPUs (AMD EPYC)."]}}